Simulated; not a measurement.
{"series": "Guests making the same hops into vacancies of amorphous Ta₅₀Si₂₀N₃₀, in which only the guest changes", "guest": "Hf", "host": "amorphous Ta₅₀Si₂₀N₃₀", "what": "One Hf atom on a site of Ta, hopping into a vacancy of that site's element beside it. A real glass needn't diffuse by vacancies, which can close up, above all when it's warm.", "method": "Plane-wave PAW DFT in our DFT code, in neutral cells at the host's own lattice, with a Gaussian smearing of 0.1 eV and no vibrational terms. r²SCAN relaxed the atoms to about 0.025 eV/Å, and ran climbing-image elastic bands to 0.06, at the one k-point (¼, ¼, ¼) and without the program's default test that a top has only one unstable direction. Its energies are single points with a search for lower electronic states, on a shifted 2×2×2 mesh, with a smooth cutoff centred on 510 eV, and are extrapolated to no smearing. PBEsol and RPBE have the same structures, scaled to the host's volume in that functional, with no relaxation or search of their own, so a very low barrier can come out negative. They start from r²SCAN's state, or for a foreign guest from V to Ni afresh, with a moment on it.", "search": "The learned potential PET-MAD-S 1.6 tried 24 random vacancies, each with up to three of its nearest like atoms. 23 stayed open at both ends of a hop with a barrier, and each took its easiest such hop. r²SCAN ran 12 of them for the host's own atom, and these are among those that it confirmed. So they aren't a fair sample of all its sites, and probably favour that atom over a guest. A guest starts from that atom's band. The potential also relaxed three bowed paths for it, and r²SCAN ran the lowest that went another way, if that was about as low. Other neighbours' hops, and the vacancy's way back round the guest, weren't tried.", "definitions": "The substitution energy is that of exchanging a host atom for the guest, with both elements as reservoirs. It and the binding count from any lower state to which the host relaxed once its atom was put back (host_settled_by_eV). A vacancy's formation energy is against its own element too. The binding is positive where the guest makes the vacancy cheaper to form. The barrier is the path's top over its start. The activation over the host's own atom is the guest's barrier, less that atom's on the same hop and less the binding. An element's reference is its crystal, relaxed in each functional: hexagonal close-packed Hf; body-centred cubic Ta. A rate is (kT/h) exp(−barrier/kT), with that prefactor assumed, for a guest that is already at the start. It ignores the hop back, and so is no rate of diffusion. Neighbours lie within 0.45 Å of the sum of the two covalent radii. Charges and volumes are Bader's, and are null where the program warned of unstable basins at or beside the guest, and for Be, whose charges proved erratic. Moments are Hirshfeld's, and in a host that is otherwise no magnet a small one on the cell alone may be an artefact. atoms_near lists those within 3.6 Å of the guest, by their x, y and z from it in Å. band is at the one k-point, and gives each image's distance of the guest from its start in Å, and its energy in eV. Of the other bands, an unfinished one was usually stopped as too high, so its top is no saddle, and one to no well ends under 0.05 eV below its top. band's_warnings are the program's own codes. estimated_change_at_a_relaxed_volume_eV comes from the pressures and the bulk modulus, and isn't included in any value.", "lab_check": "This sort of host hasn't been checked. In metallic glasses, changes between guests in the main method's mean activation over the host's own atom missed those in measured activation energies of diffusion by 105% of their size.", "known_errors": "Sites differ, and one guest's barriers in one host scatter by a median 60% of their mean. A missed path leaves a barrier too high. Twice as many bowed paths from another seed moved 48 barriers by a mean of 0.000 eV (0.0% of their mean size). Going from the one k-point to the mesh moved 1309 barriers of voids and vacancies by a mean of 0.05 eV (5% of their mean size), and a 3×3×3 mesh then moved 16 voids' barriers by a mean of 0.02 eV (1% of their mean size). VASP's r²SCAN, on the same structures, differed from 23 barriers by a mean of 0.005 eV (0.5% of their mean size). The test of a top's order left 13 voids' barriers unchanged, 12 of them in metallic glasses. Three more, in trial cells of nitrides, gave no comparison, as the repeat found a lower start. No larger cell was tried.", "the_host": {"cells": "3 periodic cells with no surface, chosen from four or five for a low energy and no strong Bragg peak, though so small a cell can be partly ordered or demixed. Learned potentials quenched them from the melt (NEP89, under 1 GPa, at about 9, 30 and 100 K/ps), with springs to keep hot anions from pairing. The learned PET-MAD-S 1.6 annealed each briefly and kept whichever of 750 or more local disturbances, swaps of unlike atoms among them, lowered it, and r²SCAN relaxed it to about zero stress. Such a glass can still settle further, and a deposited film can be more porous, less pure or crystalline.", "atoms_in_a_cell": {"N": 33, "Si": 22, "Ta": 55}, "in_r²SCAN_without_spin": {"density_g_cm3": 12.28, "one_cell's_rough_bulk_modulus_GPa": 220, "states_at_the_Fermi_level_per_eV_and_atom": 0.37, "mean_Bader_charges_e": {"N": -1.72, "Si": -0.85, "Ta": 1.37}}}, "over_the_hops": {"on_Ta_sites": {"substitution_energy_eV": {"count": 4, "mean": {"r²SCAN": -0.75, "PBEsol": -0.71, "RPBE": -0.67}, "r²SCAN's_range": [-0.93, -0.6], "r²SCAN's_standard_error": 0.07, "methods'_agreement_beyond_0.05_eV": {"on_each_member's_sign": {"agree": 4, "disagree": 0}, "on_each_pair's_order": {"agree": 6, "disagree": 0}}}, "binding_to_the_vacancy_eV": {"count": 3, "mean": {"r²SCAN": 0.27, "PBEsol": 0.24, "RPBE": 0.26}, "r²SCAN's_range": [0.2, 0.4], "r²SCAN's_standard_error": 0.07, "methods'_agreement_beyond_0.05_eV": {"on_each_member's_sign": {"agree": 3, "disagree": 0}, "on_each_pair's_order": {"agree": 2, "disagree": 0, "too_close_to_tell": 1}}}, "barrier_eV": {"count": 4, "mean": {"r²SCAN": 1.53, "RPBE": 1.37}, "r²SCAN's_range": [1.07, 1.93], "r²SCAN's_standard_error": 0.21, "methods'_agreement_beyond_0.05_eV": {"on_each_member's_sign": {"agree": 4, "disagree": 0}, "on_each_pair's_order": {"agree": 4, "disagree": 2}}}, "activation_over_the_host's_own_atom_eV": {"count": 3, "mean": {"r²SCAN": -0.67, "PBEsol": -0.63, "RPBE": -0.61}, "r²SCAN's_range": [-0.76, -0.53], "r²SCAN's_standard_error": 0.07, "methods'_agreement_beyond_0.05_eV": {"on_each_member's_sign": {"agree": 3, "disagree": 0}, "on_each_pair's_order": {"agree": 2, "disagree": 0, "too_close_to_tell": 1}}}}}, "hops": [{"hop": 1, "cell": 1, "between_sites_of": "Ta", "barrier_eV": {"r²SCAN": 1.27, "PBEsol": 1.09, "RPBE": 1.08}, "end_over_start_eV": {"r²SCAN": -0.17, "PBEsol": -0.24, "RPBE": -0.15}, "substitution_energy_eV": {"r²SCAN": -0.6, "PBEsol": -0.55, "RPBE": -0.52}, "binding_to_the_vacancy_eV": {"r²SCAN": 0.2, "PBEsol": 0.23, "RPBE": 0.21}, "activation_over_the_host's_own_atom_eV": {"r²SCAN": -0.76, "PBEsol": -0.79, "RPBE": -0.74}, "barrier_of_the_host's_own_atom_eV": {"r²SCAN": 1.83, "PBEsol": 1.65, "RPBE": 1.61}, "vacancy's_formation_energy_with_no_guest_eV": {"r²SCAN": 1.97, "PBEsol": 2.22, "RPBE": 1.62}, "log10_of_the_hop's_rate_per_s": {"100 °C": {"r²SCAN": -4.2, "PBEsol": -1.8, "RPBE": -1.8, "spread": 2.4}, "400 °C": {"r²SCAN": 3.7, "PBEsol": 5.0, "RPBE": 5.0, "spread": 1.3}}, "in_r²SCAN": {"with_no_vacancy": {"distance_from_the_site_Å": 0.0, "neighbours": {"N": {"count": 2, "shortest_Å": 2.12, "mean_Å": 2.15}, "Si": {"count": 3, "shortest_Å": 2.63, "mean_Å": 2.73}, "Ta": {"count": 9, "shortest_Å": 2.94, "mean_Å": 3.25}}, "charge_e": 1.58, "volume_Å³": 13.3, "moment_μB": 0.0}, "at_the_start": {"neighbours": {"N": {"count": 2, "shortest_Å": 2.07, "mean_Å": 2.13}, "Si": {"count": 3, "shortest_Å": 2.73, "mean_Å": 2.78}, "Ta": {"count": 8, "shortest_Å": 3.0, "mean_Å": 3.3}}, "charge_e": 1.67, "volume_Å³": 14.4, "moment_μB": 0.0, "atoms_near": "N -1.57 0.84 -1.04; N 1.27 1.59 0.84; Si -0.60 -0.91 2.50; Si -1.93 -1.87 0.60; Si 2.54 -1.26 0.19; Ta 2.62 1.19 -0.84; Ta -0.09 1.73 2.57; Ta -2.36 1.91 0.72; Ta 0.59 -3.10 -0.31; Ta -0.79 2.45 -2.05; Ta -3.40 -0.19 -0.89; Ta 2.12 -1.31 -2.52; Si 1.59 -2.10 2.38"}, "at_the_top": {"neighbours": {"N": {"count": 1, "shortest_Å": 2.05, "mean_Å": 2.05}, "Si": {"count": 2, "shortest_Å": 2.7, "mean_Å": 2.87}, "Ta": {"count": 8, "shortest_Å": 2.89, "mean_Å": 3.32}}, "charge_e": 1.58, "volume_Å³": 15.7, "moment_μB": 0.0, "atoms_near": "N -1.45 1.44 -0.11; Si -1.76 -1.37 1.52; Ta 0.87 -2.67 0.68; N -2.53 -1.02 -1.31; Si 2.73 -0.77 1.09; Ta 2.50 -0.81 -1.66; N 1.52 2.11 1.78; Ta -0.53 3.02 -1.10; Ta 2.80 1.70 0.22; Si 0.40 -0.39 -3.27; Ta -3.30 0.38 0.02; Si -0.30 -0.39 3.29; Ta -1.74 -2.83 -0.79; Ta -2.03 2.36 1.69"}, "moving_most_across_the_top": "the guest", "at_the_end": {"neighbours": {"N": {"count": 2, "shortest_Å": 2.09, "mean_Å": 2.14}, "Si": {"count": 3, "shortest_Å": 2.73, "mean_Å": 2.86}, "Ta": {"count": 8, "shortest_Å": 3.01, "mean_Å": 3.15}}, "charge_e": 1.69, "volume_Å³": 14.0, "moment_μB": 0.0}, "jump_Å": 2.26, "neighbours_left_behind": 7, "other_atoms_that_moved_over_1_Å": [], "band": [[0.0, 0.0], [0.2, 0.14], [0.7, 0.84], [1.1, 1.28], [0.82], [2.1, 0.01], [2.3, -0.22]], "moved_with_spin": false, "rise_in_the_cell's_pressure_from_start_to_top_GPa": -0.06, "estimated_change_at_a_relaxed_volume_eV": {"barrier": 0.0}}}, {"hop": 2, "cell": 1, "between_sites_of": "Ta", "barrier_eV": {"r²SCAN": 1.84, "PBEsol": 1.91, "RPBE": 1.69}, "end_over_start_eV": {"r²SCAN": 0.63, "PBEsol": 0.6, "RPBE": 0.55}, "substitution_energy_eV": {"r²SCAN": -0.93, "PBEsol": -0.92, "RPBE": -0.86}, "binding_to_the_vacancy_eV": {"r²SCAN": 0.2, "PBEsol": 0.17, "RPBE": 0.18}, "activation_over_the_host's_own_atom_eV": {"r²SCAN": -0.53, "PBEsol": -0.44, "RPBE": -0.45}, "barrier_of_the_host's_own_atom_eV": {"r²SCAN": 2.17, "PBEsol": 2.18, "RPBE": 1.96}, "vacancy's_formation_energy_with_no_guest_eV": {"r²SCAN": 1.05, "PBEsol": 1.35, "RPBE": 0.87}, "log10_of_the_hop's_rate_per_s": {"100 °C": {"r²SCAN": -12.0, "PBEsol": -12.9, "RPBE": -9.9, "spread": 3.0}, "400 °C": {"r²SCAN": -0.6, "PBEsol": -1.1, "RPBE": 0.5}}, "in_r²SCAN": {"with_no_vacancy": {"distance_from_the_site_Å": 0.1, "neighbours": {"N": {"count": 2, "shortest_Å": 2.23, "mean_Å": 2.27}, "Si": {"count": 4, "shortest_Å": 2.74, "mean_Å": 2.81}, "Ta": {"count": 10, "shortest_Å": 3.07, "mean_Å": 3.32}}, "charge_e": 1.63, "volume_Å³": 13.5, "moment_μB": 0.0}, "at_the_start": {"neighbours": {"N": {"count": 2, "shortest_Å": 2.25, "mean_Å": 2.25}, "Si": {"count": 4, "shortest_Å": 2.75, "mean_Å": 2.83}, "Ta": {"count": 9, "shortest_Å": 3.17, "mean_Å": 3.36}}, "charge_e": 1.72, "volume_Å³": 14.0, "moment_μB": 0.0, "atoms_near": "N -0.77 1.72 -1.22; N 0.80 -1.29 1.66; Si -0.94 1.43 2.16; Si -2.45 -0.83 1.04; Si -1.50 -2.32 -0.71; Si 2.72 1.04 0.28; N 1.69 -2.17 -1.10; Ta 1.66 0.47 2.66; Ta -0.28 0.80 -3.07; Ta 2.76 -1.50 0.77; Ta 1.12 2.81 -1.25; Ta 0.26 -2.07 -2.61; Ta 2.60 -0.53 -2.10; N 1.85 1.35 -2.58; Ta -0.73 -1.11 3.20; Ta -1.63 3.06 0.26"}, "at_the_top": {"neighbours": {"N": {"count": 1, "shortest_Å": 2.08, "mean_Å": 2.08}, "Si": {"count": 4, "shortest_Å": 2.57, "mean_Å": 2.74}, "Ta": {"count": 5, "shortest_Å": 3.11, "mean_Å": 3.4}}, "charge_e": 1.71, "volume_Å³": 15.7, "moment_μB": 0.0, "atoms_near": "N 0.78 1.73 -0.85; Si -1.31 -0.84 2.04; Si 0.15 -2.62 -0.32; Si 0.51 1.21 2.51; Si -2.33 1.77 0.16; N 0.18 -0.97 -2.77; Ta 1.39 0.72 -2.69; Ta -0.04 3.04 0.72; Ta -2.37 -2.33 0.15; Si -2.78 -0.88 -2.01; Ta 1.86 -2.17 -2.14"}, "moving_most_across_the_top": "the guest", "at_the_end": {"neighbours": {"N": {"count": 3, "shortest_Å": 2.21, "mean_Å": 2.41}, "Si": {"count": 4, "shortest_Å": 2.67, "mean_Å": 2.73}, "Ta": {"count": 9, "shortest_Å": 2.95, "mean_Å": 3.36}}, "charge_e": 1.77, "volume_Å³": 13.2, "moment_μB": 0.0}, "jump_Å": 2.72, "neighbours_left_behind": 9, "other_atoms_that_moved_over_1_Å": [], "band": [[0.0, 0.0], [0.2, 0.15], [0.6, 0.67], [1.1, 1.47], [1.7, 1.76], [2.1], [2.5, 0.73], [2.7, 0.54]], "moved_with_spin": false, "rise_in_the_cell's_pressure_from_start_to_top_GPa": 0.65, "estimated_change_at_a_relaxed_volume_eV": {"barrier": -0.01}}}, {"hop": 3, "cell": 2, "between_sites_of": "Ta", "barrier_eV": {"r²SCAN": 1.07, "PBEsol": 1.14, "RPBE": 1.03}, "end_over_start_eV": {"r²SCAN": 0.52, "PBEsol": 0.45, "RPBE": 0.44}, "substitution_energy_eV": {"r²SCAN": -0.77, "PBEsol": -0.72, "RPBE": -0.68}, "binding_to_the_vacancy_eV": {"r²SCAN": 0.4, "PBEsol": 0.33, "RPBE": 0.38}, "activation_over_the_host's_own_atom_eV": {"r²SCAN": -0.72, "PBEsol": -0.65, "RPBE": -0.65}, "barrier_of_the_host's_own_atom_eV": {"r²SCAN": 1.39, "PBEsol": 1.46, "RPBE": 1.3}, "vacancy's_formation_energy_with_no_guest_eV": {"r²SCAN": 1.2, "PBEsol": 1.54, "RPBE": 0.99}, "log10_of_the_hop's_rate_per_s": {"100 °C": {"PBEsol": -2.5, "RPBE": -1.0}, "400 °C": {"r²SCAN": 5.1, "PBEsol": 4.6, "RPBE": 5.5, "spread": 0.9}}, "in_r²SCAN": {"with_no_vacancy": {"distance_from_the_site_Å": 0.0, "neighbours": {"N": {"count": 3, "shortest_Å": 2.19, "mean_Å": 2.2}, "Si": {"count": 3, "shortest_Å": 2.55, "mean_Å": 2.69}, "Ta": {"count": 8, "shortest_Å": 2.83, "mean_Å": 3.23}}, "charge_e": 1.74, "volume_Å³": 12.1, "moment_μB": 0.0}, "at_the_start": {"neighbours": {"N": {"count": 3, "shortest_Å": 2.07, "mean_Å": 2.19}, "Si": {"count": 3, "shortest_Å": 2.64, "mean_Å": 2.69}, "Ta": {"count": 8, "shortest_Å": 3.04, "mean_Å": 3.41}}, "charge_e": 1.93, "volume_Å³": 13.0, "moment_μB": 0.0}, "at_the_top": {"neighbours": {"N": {"count": 2, "shortest_Å": 2.04, "mean_Å": 2.24}, "Si": {"count": 3, "shortest_Å": 2.57, "mean_Å": 2.73}, "Ta": {"count": 7, "shortest_Å": 2.94, "mean_Å": 3.52}}, "charge_e": 1.82, "volume_Å³": 14.4, "moment_μB": 0.0, "atoms_near": "N 1.37 -1.05 -1.10; N -0.43 2.30 0.71; Si 1.45 0.46 2.07; Si -1.19 0.40 -2.40; Si 0.62 -1.96 2.06; Ta -2.36 1.71 0.41; N -1.45 -2.46 -1.05; Ta 0.03 -2.03 -2.50; N -3.19 -0.43 0.36; Si 0.45 2.12 -2.50; Ta 2.11 -2.66 -0.02; Ta -0.76 1.56 3.03"}, "moving_most_across_the_top": "the guest", "at_the_end": {"neighbours": {"N": {"count": 3, "shortest_Å": 2.12, "mean_Å": 2.32}, "Si": {"count": 3, "shortest_Å": 2.73, "mean_Å": 2.79}, "Ta": {"count": 9, "shortest_Å": 3.03, "mean_Å": 3.38}}, "charge_e": 1.8, "volume_Å³": 13.8, "moment_μB": 0.0}, "jump_Å": 2.21, "neighbours_left_behind": 8, "other_atoms_that_moved_over_1_Å": [], "band": [[0.0, 0.0], [0.0, 0.08], [0.4, 0.69], [0.9, 1.03], [1.3, 1.08], [1.8, 0.79], [2.2, 0.47]], "moved_with_spin": false, "rise_in_the_cell's_pressure_from_start_to_top_GPa": -0.14, "estimated_change_at_a_relaxed_volume_eV": {"barrier": 0.0}}}, {"hop": 4, "cell": 3, "between_sites_of": "Ta", "no_binding": "Beside the vacancy the guest led to an arrangement that is lower for the host's own atom too, and that gain would count as binding.", "doubts": ["Some of these results are doubtful; see the notes after them."], "barrier_eV": {"r²SCAN": 1.93, "PBEsol": 1.39, "RPBE": 1.68}, "end_over_start_eV": {"r²SCAN": 1.73, "PBEsol": 1.22, "RPBE": 1.43}, "substitution_energy_eV": {"r²SCAN": -0.68, "PBEsol": -0.64, "RPBE": -0.61}, "barrier_of_the_host's_own_atom_eV": {"r²SCAN": 1.68, "PBEsol": 1.61, "RPBE": 1.57}, "log10_of_the_hop's_rate_per_s": {"100 °C": {"r²SCAN": -13.2, "PBEsol": -5.9, "RPBE": -9.9, "spread": 7.3}, "400 °C": {"r²SCAN": -1.3, "PBEsol": 2.7, "RPBE": 0.5, "spread": 4.0}}, "in_r²SCAN": {"with_no_vacancy": {"distance_from_the_site_Å": 0.0, "neighbours": {"N": {"count": 2, "shortest_Å": 2.11, "mean_Å": 2.24}, "Si": {"count": 4, "shortest_Å": 2.7, "mean_Å": 2.86}, "Ta": {"count": 10, "shortest_Å": 2.75, "mean_Å": 3.34}}, "charge_e": 1.46, "volume_Å³": 13.7, "moment_μB": 0.0}, "at_the_start": {"neighbours": {"N": {"count": 2, "shortest_Å": 2.07, "mean_Å": 2.08}, "Si": {"count": 4, "shortest_Å": 2.73, "mean_Å": 2.81}, "Ta": {"count": 8, "shortest_Å": 3.03, "mean_Å": 3.37}}, "charge_e": 1.83, "volume_Å³": 13.2, "moment_μB": 0.0, "atoms_near": "N -0.76 1.54 1.16; N 0.88 0.54 -1.81; Si -2.38 -1.33 -0.08; Si 1.75 -0.05 2.17; Si -1.71 -0.30 -2.25; Si -0.65 -2.70 0.70; Ta 1.91 -2.26 0.66; N 1.85 2.45 0.31; Ta -1.68 0.65 2.69; Ta -0.21 2.11 -2.48; Ta 2.83 0.01 -1.63; Ta 0.85 2.41 2.27; Ta -0.76 -2.82 -1.87; N -0.70 3.35 -0.77; Ta -0.10 -1.86 3.03"}, "at_the_top": {"neighbours": {"N": {"count": 3, "shortest_Å": 2.15, "mean_Å": 2.34}, "Si": {"count": 3, "shortest_Å": 2.71, "mean_Å": 2.78}, "Ta": {"count": 9, "shortest_Å": 2.97, "mean_Å": 3.37}}, "charge_e": 1.73, "volume_Å³": 14.1, "moment_μB": 0.0, "atoms_near": "N 0.64 1.89 -0.78; N -0.03 0.96 1.98; N 1.89 -0.80 -1.73; Si -0.98 -2.52 -0.19; Si -2.50 1.19 -0.08; Si -0.25 -1.64 -2.33; Ta 1.13 0.82 -2.62; Ta -0.21 2.80 1.04; Ta -0.17 -0.95 2.85; N 3.08 0.93 0.24; Ta -2.12 0.18 -2.50; Ta 2.22 1.11 2.24; N -0.68 1.54 -3.12"}, "moving_most_across_the_top": "the guest", "at_the_end": {"neighbours": {"N": {"count": 2, "shortest_Å": 2.14, "mean_Å": 2.15}, "Si": {"count": 3, "shortest_Å": 2.57, "mean_Å": 2.73}, "Ta": {"count": 9, "shortest_Å": 2.99, "mean_Å": 3.32}}, "charge_e": 1.61, "volume_Å³": 14.5, "moment_μB": 0.0}, "jump_Å": 2.23, "neighbours_left_behind": 8, "other_atoms_that_moved_over_1_Å": ["N 1.3"], "band": [[0.0, 0.0], [0.2, 0.06], [0.4, 0.3], [0.6, 0.82], [0.9, 1.03], [1.0, 1.11], [1.2, 1.36], [1.5, 1.95], [1.9, 2.1], [2.2, 2.0]], "moved_with_spin": false, "rise_in_the_cell's_pressure_from_start_to_top_GPa": -0.24, "estimated_change_at_a_relaxed_volume_eV": {"barrier": 0.0}}, "notes_on_the_results": {"doubts": ["At the start, a host atom lies over 1 Å from its place in the hop of the host's own atom."]}}], "run_times": ["r²SCAN relaxations and elastic bands in our DFT code, for a hop into a vacancy, 4 runs (109 atoms): 32 to 40 s each on one H200.", "searches for lower electronic states, and single points in r²SCAN, PBEsol and RPBE, in our DFT code, 7 runs (109 to 110 atoms): 40 to 133 s each on one H200.", "a search for paths on the learned potential PET-MAD-S 1.6, 4 runs (109 atoms): 675 to 714 s each on 4 vCPUs (AMD EPYC).", "r²SCAN relaxations and elastic bands in our DFT code, for a hop into a vacancy, 4 runs (109 atoms): 29 to 62 s each on one H100.", "searches for lower electronic states, and single points in r²SCAN, PBEsol and RPBE, in our DFT code, 8 runs (109 to 110 atoms): 38 to 148 s each on one H100.", "r²SCAN relaxations in our DFT code, of a guest on the host's site, 4 runs (110 atoms): 126 to 668 s each on 8 vCPUs (AMD EPYC, Intel Xeon).", "r²SCAN relaxation of an element's crystal in our DFT code, 2 runs (1 to 2 atoms): 11 to 15 s each on 8 vCPUs (AMD EPYC).", "PBEsol relaxation of an element's crystal in our DFT code, 2 runs (1 to 2 atoms): 8 to 10 s each on 8 vCPUs (AMD EPYC).", "RPBE relaxation of an element's crystal in our DFT code, 2 runs (1 to 2 atoms): 9 to 11 s each on 8 vCPUs (AMD EPYC)."]}